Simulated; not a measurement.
{"formula": "La9CSb5O4", "space_group": "P4/n", "property": "relaxed structure and formation energy", "method": {"name": "r²SCAN+rVV10", "program": "dft", "known_error": "On compounds with a large volume per atom in our tests, it missed measured formation enthalpies by 0.06 eV per atom and volumes by 1.7% on average. Its competing phases and elements may have used one too. Put on one zero, their energies agreed within 0.13 meV per atom in nine of ten, but about one magnetic run in fifty ended in another state."}, "notes": ["A learned potential took the relaxation's first steps, and DFT finished it. No distortion of lower symmetry was looked for, except any that an order of spins or orbitals brings, so the crystal may be unstable against one.", "The values with spin–orbit coupling rest on a further run, with no atom moved. All the others leave it out.", "The hull is built from a list of measured and predicted phases of these elements, in the same method. Most of those were relaxed by a learned potential and then loosely by DFT, which in a few left the potential's cell as it was.", "The states at the Fermi level are averaged over about 0.1 eV.", "A label such as La1 counts that element's sites, in the structure's order.", "Our list of phases has no other structure of this formula, so none was compared."], "values": {"formation_energy_eV_per_atom": -2.175, "energy_above_hull_meV_per_atom": 12, "cohesive_energy_eV_per_atom": 5.92, "band_gap_eV": 0.0, "states_at_fermi_level_per_eV_per_atom": 0.11, "unenhanced_sommerfeld_coefficient_mJ_per_K2_per_mol_of_atoms": 0.25, "density_g_per_cm3": 6.16, "volume_Å3_per_atom": 27.47, "magnetic_order": "none", "formation_energy_with_spin_orbit_eV_per_atom": -2.178, "band_gap_with_spin_orbit_eV": 0.0, "states_at_fermi_level_with_spin_orbit_per_eV_per_atom": 0.11, "dimensions_of_bonding": 3, "is_polar": false, "nearest_neighbours_Å": {"La–O": 2.31, "La–C": 2.36, "La–Sb": 3.3}, "neighbours": {"La1": "1 C at 2.36 Å, 5 Sb (4 at 3.38 and 1 at 3.45 Å) and 4 La at 3.95 Å", "La2": "3 O (1 at 2.34, 1 at 2.42 and 1 at 2.49 Å), 1 C at 2.61 Å, 4 Sb at 3.53 to 3.98 Å and 6 La at 3.56 to 3.95 Å", "La3": "1 O at 2.31 Å, 5 Sb at 3.30 to 3.40 Å and 2 La at 3.80 and 3.93 Å", "C": "5 La (1 at 2.36 and 4 at 2.61 Å) [CLa₅ square pyramid]", "Sb1": "5 La (4 at 3.30 and 1 at 3.45 Å) [4 more La at 3.90 Å]", "Sb2": "7 La at 3.32 to 3.59 Å [1 more La at 3.98 Å]", "O": "4 La at 2.31 to 2.49 Å"}, "lowest_mixture_of_other_formulas": [{"formula": "La9Sb5O5", "space_group": "P4/n", "share_of_atoms": 0.8, "formation_energy_eV_per_atom": -2.494, "structure_is_from": "the Materials Project"}, {"formula": "La5CSb3", "space_group": "P6_3/mcm", "share_of_atoms": 0.095, "formation_energy_eV_per_atom": -1.131, "structure_is_from": "our own calculations"}, {"formula": "LaC2", "space_group": "I4/mmm", "share_of_atoms": 0.063, "formation_energy_eV_per_atom": -0.331, "structure_is_from": "the Materials Project"}, {"formula": "LaSb", "space_group": "Fm-3m", "share_of_atoms": 0.042, "formation_energy_eV_per_atom": -1.52, "structure_is_from": "the Materials Project"}], "energy_above_that_mixture_meV_per_atom": 12}, "structure": {"origin_choice": 2, "cell": {"a": 10.494, "c": 9.477}, "sites": [["La", "2c", 0.25, 0.25, 0.182], ["La", "8g", 0.0235, 0.1711, 0.503], ["La", "8g", 0.046, 0.6458, 0.1603], ["C", "2c", 0.25, 0.25, 0.4316], ["Sb", "2c", 0.25, 0.25, 0.8178], ["Sb", "8g", 0.0561, 0.6522, 0.8019], ["O", "8g", 0.0236, 0.6281, 0.402]], "relaxed_in": "r²SCAN+rVV10", "before_relaxation": {"source": "a calculated one from the Materials Project", "space_group": "P4/n", "origin_choice": 2, "cell": {"a": 10.585, "c": 9.445}, "sites": [["La", "2c", 0.25, 0.25, 0.1774], ["La", "8g", 0.0238, 0.1706, 0.5016], ["La", "8g", 0.0466, 0.6462, 0.1591], ["C", "2c", 0.25, 0.25, 0.4267], ["Sb", "2c", 0.25, 0.25, 0.8078], ["Sb", "8g", 0.0545, 0.6521, 0.8018], ["O", "8g", 0.0259, 0.6291, 0.4032]]}}, "notes_on_the_results": {"notes": ["Through its 1 C, La1 shares corners with 4 La (La–C–La 105°). Through its 1 C and 3 O, La2 shares edges with 3 La, and corners with 7 La (La–O/C–La 105 to 150°). Through its 1 O, La3 shares corners with 3 La (La–O–La 109 to 119°). That count leaves out Sb.", "The formation energy is relative to double hcp La, graphite, rhombohedral Sb and O₂ molecules.", "The relaxed crystal is itself among the listed phases, one from the Materials Project, and the Materials Project or the COD lists a sample in its space group.", "No lower state came from starting with parallel or opposed spins."]}, "run_times": {"relaxation_and_ground_state": ["The learned potential PET-MAD, first guess at the structure, which DFT may not use (38 atoms): 13 s on 4 vCPUs (AMD EPYC).", "r²SCAN+rVV10 single point, 9 runs: from 20 s (38 atoms, 36 k-points, light settings) to 67 s (76 atoms, 18 k-points, spin-polarised, light settings) on 16 vCPUs (AMD EPYC), summing to 6.8 min.", "r²SCAN+rVV10 relaxation (38 atoms, 36 k-points, 6 steps): 51 s on 16 vCPUs (AMD EPYC).", "r²SCAN+rVV10 single point with band energies (38 atoms, 54 k-points, bands at 53 k-points): 76 s on 16 vCPUs (AMD EPYC).", "r²SCAN+rVV10 single point with density of states (38 atoms, 3×3×3 k-mesh, 6×6×6 k-mesh for the density of states): 41 s on 16 vCPUs (AMD EPYC).", "r²SCAN+rVV10+SOC single point with density of states (38 atoms, 3×3×3 k-mesh, 6×6×6 k-mesh for the density of states): 3.0 min on 16 vCPUs (AMD EPYC).", "Together these used 3.4 vCPU-hours."]}}